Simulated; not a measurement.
{"formula": "Gd(SO4)Cl", "space_group": "P2_1/c", "property": "lattice thermal conductivity", "of": {"temperature_K": 300}, "method": {"name": "the phonons' Boltzmann equation with three-phonon, four-phonon and isotope scattering but none by spins, and wave-like tunnelling between branches, on forces from r²SCAN", "program": "The DFT code, and phono3py 4.13, with our own scripts for the force constants, the four-phonon rates and the isotopes' scattering", "known_error": "In our test of r²SCAN near 300 K on 44 crystals that are bonded in three dimensions, it lay typically 13% above single crystals' measured values and 50% above polycrystals', and one in ten was off by a factor of 2. None of those was a metal or a magnet, or held hydrogen. Our first tests had four-phonon rates from the quartic constants alone. With this record's method, on r²SCAN's or r²SCAN+rVV10's forces from the DFT code, 68 crystals' conductivities near 300 K lay a median of 12% above their measured values, and missed them by a factor of 1.3 on average. Most of those have no molecular ion."}, "notes": ["The crystal is taken as perfectly ordered, and any mixing of its elements on one kind of site, as in a solid solution, would usually lower the conductivity, and greatly if their masses differ widely.", "The conductivity is a mean over directions, for the perfect lattice as it is at 0 K, whether or not that survives to this temperature.", "The force constants were fitted to the forces in 70 randomly displaced supercells, with Born charges found by perturbation theory with PBEsol, on the crystal as relaxed in that.", "The forces are those of the antiferromagnetic state that was calculated, at 0 K. Heat that the spins carry is left out, and so is their scattering of phonons. That scattering would lower the lattice's part, above all where the spins are disordered. In our test at 300 K, MnF₂, MnO and MnTe, and NiO and Fe₂O₃ with a U, came out at 0.7 to 1.4 times their measured conductivities, but Cr₂O₃ at 3.4 times.", "The strongest bonds set the cubic forces' share, which says little of a loosely held atom.", "The carriers' medians are weighted by the heat that each mode carries, and that of the free path needn't be the product of the other two. These medians follow whichever modes still carry the heat, so more scattering can raise them.", "Branches are counted from the lowest at each wavevector.", "The phonons' mesh has 175 wavevectors, and a listed mode's share of the heat is that of all its equivalent wavevectors together. The modes nearest Γ also stand for the longer waves that the mesh misses, so their shares, and those of the lowest frequencies, depend on the mesh.", "Tunnelling between branches is in the conductivity, and is left out of the shares of the heat and of the medians.", "The heat capacity and the diffusivity too are the vibrations' alone.", "Wavevectors q are in the reciprocal axes of the conventional cell.", "The remaining notes are on the crystal's structure and ground state.", "The gap in r²SCAN is typically 20 to 30% too narrow, by our tests.", "r²SCAN can choose the wrong magnetic order, or give one to a crystal that really has none."], "caution": "The crystal's structure or ground state is in some doubt; see the notes after the results.", "structure": {"cell": {"a": 9.469, "b": 6.579, "c": 6.811, "beta": 104.99}, "sites": [["Gd", "4e", 0.2363, 0.0967, 0.1737], ["S", "4e", 0.3571, 0.5597, 0.2089], ["Cl", "4e", 0.0302, 0.1367, 0.8058], ["O", "4e", 0.2796, 0.0721, 0.5323], ["O", "4e", 0.281, 0.7458, 0.6961], ["O", "4e", 0.3462, 0.0579, 0.889], ["O", "4e", 0.4919, 0.0896, 0.2972]], "relaxed_in": "r²SCAN", "starting_structure": "a calculated one from the Materials Project"}, "values": {"conductivity_W_per_m_K": 1.2, "conductivity_by_axis_W_per_m_K": {"a": 1.1, "b": 1.4, "c": 1.2}, "isotopically_pure_conductivity_W_per_m_K": 1.2, "conductivity_in_100_nm_grains_W_per_m_K": 1.1, "conductivity_by_axis_within_one_100_nm_grain_W_per_m_K": {"a": 0.98, "b": 1.3, "c": 1.1}, "frequency_below_which_heat_is_carried_in_100_nm_grains_cm-1": {"50%": 59, "90%": 197}, "percent_of_heat_by_the_lowest_three_branches_in_100_nm_grains": 54, "lattice_thermal_diffusivity_mm2_per_s": 0.61, "isochoric_heat_capacity_MJ_per_m3_K": 2.0, "heat_carriers": {"median_free_path_nm": 5.8, "median_speed_km_per_s": 2.0, "median_lifetime_ps": 2.5, "percent_of_heat_capacity_that_carries_half_the_heat": 1.2}, "frequency_below_which_heat_is_carried_cm-1": {"50%": 53, "90%": 186}, "percent_of_heat_by_frequency_cm-1": {"0 to 25": 14, "25 to 50": 29, "50 to 75": 19, "75 to 100": 11, "100 to 125": 6, "125 to 150": 5, "150 to 175": 4, "175 to 200": 3, "200 to 225": 2, "225 to 250": 2, "over 250": 5}, "percent_of_heat_by_branch": {"1": 22, "2": 20, "3": 17, "4": 2, "5": 2, "6": 2, "7 to 84": 35}, "modes_that_carry_the_most_heat": [{"branch": 3, "at": "q = (0, 0, 1/5)", "equivalent_wavevectors": 2, "frequency_cm-1": 50, "speed_km_per_s": 4.5, "lifetime_ps": 5.1, "percent_of_heat": 3.0}, {"branch": 2, "at": "q = (0, 1/7, 0)", "equivalent_wavevectors": 2, "frequency_cm-1": 19, "speed_km_per_s": 2.8, "lifetime_ps": 16, "percent_of_heat": 2.6}, {"branch": 1, "at": "q = (1/5, 1/7, 0)", "equivalent_wavevectors": 4, "frequency_cm-1": 23, "speed_km_per_s": 2.3, "lifetime_ps": 12, "percent_of_heat": 2.5}, {"branch": 1, "at": "q = (0, 0, 1/5)", "equivalent_wavevectors": 2, "frequency_cm-1": 22, "speed_km_per_s": 2.4, "lifetime_ps": 15, "percent_of_heat": 2.5}, {"branch": 2, "at": "q = (1/5, 0, −1/5)", "equivalent_wavevectors": 2, "frequency_cm-1": 33, "speed_km_per_s": 3.3, "lifetime_ps": 7.1, "percent_of_heat": 2.2}, {"branch": 1, "at": "q = (0, 1/7, 1/5)", "equivalent_wavevectors": 4, "frequency_cm-1": 29, "speed_km_per_s": 2.5, "lifetime_ps": 7.7, "percent_of_heat": 2.2}, {"branch": 3, "at": "q = (1/5, 0, 0)", "equivalent_wavevectors": 2, "frequency_cm-1": 35, "speed_km_per_s": 4.5, "lifetime_ps": 5.1, "percent_of_heat": 2.1}, {"branch": 1, "at": "q = (1/5, 0, 0)", "equivalent_wavevectors": 2, "frequency_cm-1": 15, "speed_km_per_s": 2.0, "lifetime_ps": 25, "percent_of_heat": 2.1}], "heat_capacity_weighted_anharmonic_linewidth_percent_of_frequency": 3.4, "cubic_forces_at_classical_thermal_displacements_percent_of_harmonic": 13, "four_phonon_percent_of_heat_carrying_phonons_scattering": 8, "tunnelling_percent_of_conductivity": 29}, "ground_state": {"method": "r²SCAN", "program": "dft", "energy_above_hull_meV_per_atom": 0, "magnetic_order": "antiferromagnetic", "kind_of_order_is_decided_in_this_method": false}, "notes_on_the_results": {"notes": ["The isotopes' scattering is by Tamura's formula, with each atom's density of modes from our own sum over 11,904 wavevectors, in place of phono3py's widths.", "The four-phonon rates are our own sum of the golden rule. Beside the quartic constants, their amplitude has the cubic ones in second order, which cancel much of the quartic term where stiff bonds swing.", "Resonances, which the three-phonon rates already count, are subtracted from the four-phonon ones, and a rate that then falls below zero is set to zero.", "The conductivity would be 7% higher without four-phonon scattering, and unchanged in the relaxation-time approximation.", "Our own correction for the longest sound waves, which phono3py's mesh samples poorly, gives 11% of the conductivity.", "The grains' walls are taken to scatter every phonon. The conductivity in grains includes 0.36 W/(m K) of tunnelling, which was calculated again with the walls' scattering added to the modes' widths. The values by axis within one grain include tunnelling.", "Tunnelling isn't calculated again for the mean values without four-phonon scattering and with one isotope of each element, but is held at 0.36 W/(m K).", "By the fitted force constants, the lowest optical mode at Γ is 61 cm⁻¹, with 47% of its kinetic energy on Gd, 37% on Cl and 11% on O; and the lowest mode of the waves that double the cell, at q = (1/2, 0, 0), is 28 cm⁻¹, moving the atoms mostly along c, with 53% of its kinetic energy on Gd, 25% on O, 12% on S and 10% on Cl. Under 40 cm⁻¹ the fit can be off by tens of cm⁻¹, and can hide a weak instability. A mode can be low because its atoms are heavy, so these shares needn't show which atom is held most loosely.", "A separate calculation of its harmonic spectrum, by frozen waves, found no imaginary mode at its own wavevectors.", "The remaining notes are on the crystal's structure and ground state.", "The magnetic order is undecided, since the lowest states are too close to rank with confidence.", "The gap depends on the order: in r²SCAN and on the same k-points, another state, with a net moment of 3.5 μB per formula unit, has a gap that is 0.05 eV narrower."]}, "run_times": {"this_property": ["Drawing of randomly displaced supercells: 4 s on 4 vCPUs (AMD EPYC).", "r²SCAN single point, 74 runs (spin-polarised): from 21 s (84 atoms, 4 k-points) to 98 s (140 atoms, 4 k-points) on 16 vCPUs (AMD EPYC), summing to 58 min.", "PBEsol single point, 2 runs (28 atoms, spin-polarised): 12 s (24 k-points) and 29 s (90 k-points) on 16 vCPUs (AMD EPYC).", "PBEsol relaxation (28 atoms, 24 k-points, spin-polarised, 7 steps): 23 s on 16 vCPUs (AMD EPYC).", "PBEsol single point with band energies, 2 runs (28 atoms, 90 k-points, spin-polarised): 42 s (bands at 61 k-points) and 59 s (bands at 133 k-points) on 16 vCPUs (AMD EPYC).", "PBEsol DFPT permittivity and Born charges with their ground state (28 atoms, 36 k-points, further k-points of its own for the field's response, spin-polarised): 1.9 min on 16 vCPUs (AMD EPYC).", "phono3py and our own script, phonon Boltzmann transport with three-phonon scattering and randomly sampled four-phonon processes, after a fit of force constants to given forces (28 atoms, 175 three-phonon q-points): 17 min on 16 vCPUs (AMD EPYC).", "Together these used 21 vCPU-hours."]}}